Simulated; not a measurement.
{"step": "Ni(tmeda)Cl2* + SiI3* → Ni(tmeda)Cl* + SiClI3*", "abbreviations": {"tmeda": "tetramethylethylenediamine, C6H16N2"}, "face": "NiSi₂(111)", "about": "Part of a network of reactions for the thermal atomic layer deposition of NiSi2 on itself. The slab was cut from the crystal at rev-vdW-DF2's lattice (a = 5.437 Å), and is 10.9 Å thick, with its lowest 50% of atoms held and Si outermost. In rev-vdW-DF2 it had the lowest surface energy of 18 endings of 9 low-index faces that aren't polar, each in its smallest cell, at chemical potentials midway between those of the film's equilibria with its two neighbouring solids. In rev-vdW-DF2's tests of this slab with Cl, CO and an adatom, a finer k-mesh than the energies' moved an energy of adsorption by up to 0.02 eV (2.5%), a wider cell (where the site was the same) by 0.009 eV (1.1%), and more held layers by 0.01 eV (1.2%), where the percentages are of those energies' mean size.", "method": "Plane-wave PAW DFT in our DFT code. rev-vdW-DF2 made the structures and vibrations, from starts that learned potentials proposed, and r²SCAN+rVV10, optB88-vdW and RPBE are single points on those structures. optB88-vdW is close kin to rev-vdW-DF2, so their agreement shows little, and RPBE has no dispersion, so it binds large fragments too weakly. A star marks what is adsorbed. Each fragment is alone in its cell on a clean face, where a film that grows is crowded and rough. Energies are electronic, with no zero-point energy unless they say so. The slab is Ni48Si96, with its lowest 72 atoms held, in a cell of 1.54 nm² by 32.5 Å, with a dipole correction. Its k-mesh is 2×2 shifted for structures and 2×2 shifted for energies, which are extrapolated from a Gaussian smearing of 0.2 eV. Each energy had a search for lower electronic states. rev-vdW-DF2's also tested for a magnet, and the other methods have spin only where it found one. Wavenumbers are with the slab held still, so by the reduced mass the stretch of a bond to one of its atoms is too low, by up to about half where that atom is much the lighter. Reactants and products are each at their lowest found, and apart, from runs that aren't among those timed here. For a metal complex that any cycle doses, a whole silane, H2, O2, O3 and N2O, that is only among the forms in which it lands from the gas. Atoms count as bonded within 1.22 times the sum of their covalent radii plus 0.1 Å, and hollows of different stacking aren't told apart.", "search": "The learned potential PET-MAD began 36 scans and 80 guesses with the bonds half made, and refined the lowest. Another learned potential climbed from 32 copies of the lowest tops. DFT tried 3 of the lowest paths, and a lower one may exist. Moves between sites and conformers are taken to be faster than the step. One calculator jumped between all these structures, which is the likely cause of any warning on its trajectory's energy.", "known_errors": ["Against 15 barriers of small molecules on Ru, Rh, Ir and NiAl, derived from measurements (three are those of functionals that match molecular beams, one of them RPBE), the mean absolute error was 0.41 eV (46% of the mean size) in rev-vdW-DF2, 0.50 (55%) in r²SCAN+rVV10, 0.35 (39%) in optB88-vdW and 0.16 (18%) in RPBE. On average rev-vdW-DF2 put the 7 from the gas 0.56 eV (77%) too low, the 5 splittings on the surface 0.29 eV (31%) too low and the 3 recombinations 0.28 eV (22%) too high. In rev-vdW-DF2, 29 differences between them of over 0.2 eV (0.87 on average) were 58% off, and 86% had the right sign. So rev-vdW-DF2 missed our pass mark (0.2 eV and 25%, with differences under 50% off and 85% right in sign). RPBE met it. Trends between faces are barely tested. No measured case had a halogen, a precursor or a large ligand, or was on Mo or a silicide.", "In all 26 whole reactions that were checked against tabulated enthalpies (of metal halides, carbonyls and RuO₄), all four methods put the way from the gaseous precursor to the film too far uphill, by a mean 1.6 to 1.9 eV a molecule (47% to 57% of the mean size). Their spread doesn't show this error, and how it's shared among the steps is unknown.", "A random 162 steps were searched again on PET-MAD alone, about three times as hard and from another seed. In rev-vdW-DF2 its top was over 0.1 eV lower (about 14% of a typical barrier) in 24, and that much higher in 11. Only 10 of the lower ones were converged saddles that lead to the products, and those were at most 0.5 eV lower.", "As a test of the program alone, VASP made r²SCAN+rVV10 single points on the same structures for 1099 steps of smaller fragments without spin. Its barriers differed from our DFT code's by a mean 0.004 eV (0.6% of their mean size), and by at most 0.03."], "outcome": "On the lowest proposed path DFT couldn't converge this step's saddle, so the barrier is only an estimate, which may be too high or too low. The top is no stationary point: DFT relaxed it with its reacting coordinates held where PET-MAD's path was highest, and with springs on any other bond within the adsorbate that was about to part. Its distances from the slab were held too, as a first relaxation slid away from that point or was otherwise unsound. ", "reaction_energy_eV": {"rev-vdW-DF2": -0.54, "r²SCAN+rVV10": -0.24, "optB88-vdW": -0.44, "RPBE": -0.34, "range": "0.30 eV, 77% of their mean size (0.30 eV without RPBE)", "signs": "agree"}, "in_rev-vdW-DF2": {"apart": {"Ni(tmeda)Cl2*": "Cl to 1 Si (×2)", "SiI3*": "Si to 1 Si", "Ni(tmeda)Cl*": "Ni to 1 Ni and 2 Si; N to 1 Si; Cl to 1 Si", "SiClI3*": "no bond to the slab"}, "at_the_top": {"bonds_to_the_slab_Å": {"Cl26–Si(s)": [2.22], "Si29–Si(s)": [2.36]}, "own_bonds_Å": {"Ni1–N6": 2.0, "C2–N6": 1.48, "N6–C7": 1.48, "N6–C11": 1.48, "C11–C14": 1.51, "Ni1–N17": 1.99, "C14–N17": 1.49, "N17–C18": 1.49, "N17–C22": 1.49, "Ni1–Cl26": 2.29, "Ni1–Cl27": 2.18, "I28–Si29": 2.48, "Si29–I30": 2.52, "Si29–I31": 2.51}, "bader_charge_e": -0.52, "bader_charges_e": {"Ni1": 0.7, "C2": 0.28, "N6": -0.93, "C7": 0.28, "C11": 0.31, "C14": 0.3, "N17": -0.9, "C18": 0.28, "C22": 0.29, "Cl26": -0.65, "Cl27": -0.58, "I28": -0.42, "Si29": 0.97, "I30": -0.41, "I31": -0.44}, "work_function_eV": {"clean": 4.74, "with_it": 3.43}, "moment_of_the_cell_μB": 0.25, "largest_move_of_a_slab_atom_Å": 0.08}}, "notes": ["Ni(tmeda)Cl2* is taken as it lands from the gas, with no full bond from its Ni to the slab. A form with one may be much lower, and may be the one in which it lands on another face.", "SiClI3* is taken as it lands from the gas, with no full bond from its Si to the slab. A form with one may be much lower, and may be the one in which it lands on another face.", "Whatever has over nine atoms other than H is in a wider cell than the rest. Each energy is taken against its own cell's clean slab."], "run_times": ["a search for a fragment's poses with the learned potential PET-MAD (171 atoms): 3,891 s on 16 vCPUs (Intel Xeon).", "a search for a step's saddles with the learned potential PET-MAD (175 atoms): 16,046 s on 16 vCPUs (Intel Xeon).", "rev-vdW-DF2 search for a saddle and its ends in our DFT code, with the learned potential PET-MAD choosing the steps (175 atoms): 8,321 s on 16 vCPUs (AMD EPYC).", "rev-vdW-DF2 relaxation of a slab in our DFT code (144 atoms): 56 s on 16 vCPUs (AMD EPYC).", "rev-vdW-DF2 single point on a slab in our DFT code, with a search for lower electronic states, 3 runs (144 to 175 atoms): 79 to 888 s each on 16 vCPUs (AMD EPYC).", "r²SCAN+rVV10 single point on a slab in our DFT code, with a search for lower electronic states, 2 runs (144 to 175 atoms): 226 to 3,762 s each on 16 vCPUs (AMD EPYC, Intel Xeon).", "optB88-vdW single point on a slab in our DFT code, with a search for lower electronic states, 2 runs (144 to 175 atoms): 64 to 651 s each on 16 vCPUs (AMD EPYC, Intel Xeon).", "RPBE single point on a slab in our DFT code, with a search for lower electronic states, 2 runs (144 to 175 atoms): 70 to 1,161 s each on 16 vCPUs (AMD EPYC, Intel Xeon).", "searches for saddles and their ends with a learned potential, and not DFT (175 atoms): 33 s on one shared H100.", "rev-vdW-DF2 relaxation of a held top in our DFT code, with the learned potential PET-MAD choosing the steps (175 atoms): 888 s on 16 vCPUs (Intel Xeon).", "rev-vdW-DF2 force constants of an adsorbate by finite differences in our DFT code, 6 runs (175 atoms): 2,277 to 5,177 s each on 16 vCPUs (AMD EPYC, Intel Xeon)."]}